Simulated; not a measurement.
{"formula": "Mg8RuPt2", "space_group": "Immm", "property": "electric field gradients and quadrupole couplings", "method": {"name": "r²SCAN", "program": "dft", "known_error": "These runs use's own PAW data, which differ from the ground state's."}, "notes": ["The gradients are for atoms at rest. Vzz is the tensor's principal value of largest size. A coupling is the size of eQVzz/h, for the isotope's tabulated quadrupole moment Q (Stone, IAEA, INDC(NDS)-0833, 2021). A site's number counts its element's sites in the structure's order.", "Spin–orbit coupling is left out, which can move the gradients at and beside Pt. In our tests it moved some heavy elements' by next to nothing, and Bi's in Bi₂Se₃ by over half.", "We haven't compared a gradient at Pt with measurement, so the known error doesn't cover it."], "caution": "Some of these results are doubtful; see the notes after them.", "structure": {"cell": {"a": 4.382, "b": 7.354, "c": 12.159}, "sites": [["Mg", "4g", 0, 0.3097, 0], ["Mg", "4i", 0, 0, 0.1408], ["Mg", "8l", 0, 0.2174, 0.3456], ["Ru", "2b", 0, 0.5, 0.5], ["Pt", "4j", 0.5, 0, 0.3004]], "relaxed_in": "r²SCAN", "starting_structure": "a calculated one from the Alexandria database"}, "values": {"sites": {"Mg1": {"Vzz_1e21_V_per_m2": 0.85, "asymmetry": 1.0, "isotope": "25Mg", "quadrupole_coupling_size_MHz": 4.07, "highest_NQR_line_MHz": 1.08}, "Mg2": {"Vzz_1e21_V_per_m2": 2.16, "asymmetry": 0.42, "isotope": "25Mg", "quadrupole_coupling_size_MHz": 10.4, "highest_NQR_line_MHz": 3.02}, "Mg3": {"Vzz_1e21_V_per_m2": -1.21, "asymmetry": 0.76, "isotope": "25Mg", "quadrupole_coupling_size_MHz": 5.82, "highest_NQR_line_MHz": 1.6}, "Ru": {"Vzz_1e21_V_per_m2": -5.81, "asymmetry": 0.27, "isotope": "101Ru", "quadrupole_coupling_size_MHz": 64.6, "highest_NQR_line_MHz": 19.1}, "Pt": {"Vzz_1e21_V_per_m2": 9.76, "asymmetry": 0.91, "Vzz_axis": "along b"}}}, "ground_state": {"method": "r²SCAN", "program": "dft", "energy_above_hull_meV_per_atom": 58, "magnetic_order": "none"}, "notes_on_the_results": {"notes": ["At Pt, a coarser mesh of k-points changes the gradient by 6%.", "By Löwdin's projections in the DFT code, Pt's d orbitals hold 9.52 electrons, and dxy + dx²−y² − (dxz + dyz)/2 − dz² is −0.01, with z along the axis of Vzz. These counts move charge from anions to cations, so they compare only between sites with like neighbours, and to about 0.03 electron. A positive imbalance makes Vzz more positive, but uneven p orbitals, which aren't counted, often outweigh it.", "The gradient at Pt is what is left of large parts that cancel.", "At Mg1, Mg2, Mg3 and Ru, a coarser mesh of k-points may change the gradient by up to a quarter, or by 0.04 × 10²¹ V/m² where it is small.", "Where the asymmetry is near 1, Vzz's sign and axis say little."]}, "run_times": {"this_property": ["r²SCAN single point with electric field gradients (11 atoms, 960 k-points): 31 s on 4 vCPUs (AMD EPYC).", "r²SCAN single point with electric field gradients on a coarser k-mesh as a check (11 atoms, 480 k-points): 45 s on 4 vCPUs (Intel Xeon).", "r²SCAN single point (11 atoms, 480 k-points): 36 s on 4 vCPUs (AMD EPYC).", "Together these used 7.5 vCPU-minutes."]}}